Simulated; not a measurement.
{"formula": "Ca3Co4Sn4", "space_group": "I-43m", "property": "magnetocrystalline anisotropy and orbital moments", "method": {"name": "r²SCAN with spin–orbit coupling, by second variation with a local stand-in for r²SCAN's exchange–correlation kernel in the spins' response", "program": "dft", "known_error": "We haven't tested its orbital moments against measurements."}, "notes": ["Orbital moments are means over a site's atoms, within atomic spheres, in second variation, and positive where parallel to the atom's spin.", "The finest k-mesh has 125 points, with 246 empty bands and a smearing of 0.1 eV.", "The remaining notes are on the crystal's structure and ground state.", "r²SCAN puts the magnetic metals Cr, Fe and Co too low in energy beside many of their compounds, so one that has been made can seem unstable, most of all where that element is among its competing phases.", "r²SCAN can give a metal moments that are too large, or that the real one lacks, and can choose the wrong order."], "structure": {"cell": {"a": 7.717}, "sites": [["Ca", "6b", 0, 0.5, 0.5], ["Co", "8c", 0.1166, 0.1166, 0.1166], ["Sn", "8c", 0.3014, 0.3014, 0.3014]], "relaxed_in": "r²SCAN", "starting_structure": "a calculated one from the Alexandria database"}, "values": {"anisotropy_constant_MJ_per_m3": null, "orbital_moments_μB": {"spins along a": {"Co": 0.079}}}, "ground_state": {"method": "r²SCAN", "program": "dft", "energy_above_hull_meV_per_atom": 160, "magnetic_order": "antiferromagnetic"}, "notes_on_the_results": {"notes": ["In the calculated order, spins are parallel out to 2.55 Å, and opposed in all of the Co–Co pairs at 4.83 Å and in none at 6.19 Å. The real crystal's pattern can be another.", "Spin–orbit coupling is added to the collinear state by second variation. In r²SCAN the spin moments within atomic spheres are Co ±1.21 μB.", "The crystal and its order are cubic, so to second order in the coupling no direction is favoured. The fourth-order constant that is left isn't calculated. In a metal it is usually some hundredths of a MJ/m³, but can be much more where an atom has a large orbital moment."]}, "run_times": {"this_property": ["r²SCAN single point with force-theorem magnetic anisotropy (22 atoms, 5×5×5 k-mesh, spin-polarised): 3.6 min on 16 vCPUs (Intel Xeon)."]}}